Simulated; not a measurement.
{"formula": "Hf2TiNi9", "space_group": "P4/mmm", "property": "relaxed structure and formation energy", "method": {"name": "r²SCAN", "program": "dft", "known_error": "On alloys and other crystals with few anions or none in our tests, it missed measured formation enthalpies by 0.05 eV per atom and volumes by 1.5% on average. Its competing phases and elements may have used any of our builds. Put on one zero, their energies agreed within 0.13 meV per atom in nine of ten, but about one magnetic run in fifty ended in another state."}, "notes": ["A learned potential took the relaxation's first steps, and DFT finished it. No distortion of lower symmetry was looked for, except any that an order of spins or orbitals brings, so the crystal may be unstable against one.", "The values with spin–orbit coupling rest on a further run, with no atom moved. All the others leave it out.", "The hull is built from a list of measured and predicted phases of these elements, in the same method. Most of those were relaxed by a learned potential and then loosely by DFT, which in a few left the potential's cell as it was.", "In our tests the cohesive energies of 22 transition metals missed by 0.4 eV per atom on average, and a compound carries its elements' errors in proportion.", "The states at the Fermi level are averaged over about 0.1 eV.", "A label such as Ni1 counts that element's sites, in the structure's order.", "The formation energy is relative to hcp Hf, ω-Ti (lower in r²SCAN than its usual form) and ferromagnetic fcc Ni.", "Our list of phases has no other structure of this formula, so none was compared."], "values": {"formation_energy_eV_per_atom": -0.457, "energy_above_hull_meV_per_atom": 33, "cohesive_energy_eV_per_atom": 5.4, "band_gap_eV": 0.0, "states_at_fermi_level_per_eV_per_atom": 0.16, "unenhanced_sommerfeld_coefficient_mJ_per_K2_per_mol_of_atoms": 0.38, "density_g_per_cm3": 10.58, "volume_Å3_per_atom": 12.2, "magnetic_order": "none", "formation_energy_with_spin_orbit_eV_per_atom": -0.462, "band_gap_with_spin_orbit_eV": 0.0, "states_at_fermi_level_with_spin_orbit_per_eV_per_atom": 0.15, "dimensions_of_bonding": 3, "is_polar": false, "nearest_neighbours_Å": {"Ni–Ni": 2.52, "Ti–Ni": 2.52, "Hf–Ni": 2.59}, "neighbours": {"Hf": "12 Ni (4 at 2.59, 4 at 2.61 and 4 at 2.62 Å) [cuboctahedron]", "Ti": "12 Ni (8 at 2.52 and 4 at 2.59 Å) [cuboctahedron]", "Ni1": "8 Ni at 2.52 Å and 4 Ti at 2.59 Å [cuboctahedron]", "Ni2": "8 Ni (4 at 2.59 and 4 at 2.61 Å) and 4 Hf at 2.61 Å [cuboctahedron]", "Ni3": "4 Hf at 2.59 Å and 8 Ni (4 at 2.61 and 4 at 2.62 Å) [cuboctahedron]", "Ni4": "2 Ti at 2.52 Å, 8 Ni (2 at 2.52, 4 at 2.59 and 2 at 2.62 Å) and 2 Hf at 2.62 Å [cuboctahedron]"}, "shortest_distances_of_other_pairs_Å": {"Hf–Ti": 3.6, "Hf–Hf": 3.66, "Ti–Ti": 3.66}, "lowest_mixture_of_other_formulas": [{"formula": "HfNi3", "space_group": "P6_3/mmc", "share_of_atoms": 0.667, "formation_energy_eV_per_atom": -0.501}, {"formula": "TiNi3", "space_group": "P6_3/mmc", "share_of_atoms": 0.333, "formation_energy_eV_per_atom": -0.465, "structure_is_from": "the Materials Project"}], "energy_above_that_mixture_meV_per_atom": 33}, "structure": {"cell": {"a": 3.659, "c": 10.938}, "sites": [["Hf", "2g", 0, 0, 0.3294], ["Ti", "1a", 0, 0, 0], ["Ni", "1c", 0.5, 0.5, 0], ["Ni", "2e", 0, 0.5, 0.5], ["Ni", "2h", 0.5, 0.5, 0.3295], ["Ni", "4i", 0, 0.5, 0.1582]], "relaxed_in": "r²SCAN", "before_relaxation": {"source": "a calculated one from the Alexandria database", "space_group": "P4/mmm", "cell": {"a": 3.697, "c": 11.025}, "sites": [["Hf", "2g", 0, 0, 0.3294], ["Ti", "1a", 0, 0, 0], ["Ni", "1c", 0.5, 0.5, 0], ["Ni", "2e", 0, 0.5, 0.5], ["Ni", "2h", 0.5, 0.5, 0.3298], ["Ni", "4i", 0, 0.5, 0.1587]]}}, "notes_on_the_results": {"notes": ["The relaxed crystal is itself among the listed phases, one from Alexandria.", "No lower state came from starting with parallel spins."]}, "run_times": {"relaxation_and_ground_state": ["The learned potential PET-OMat, first guess at the structure, which DFT may not use (12 atoms): 9 s on 4 vCPUs (AMD EPYC).", "r²SCAN single point, 5 runs (12 atoms): from 12 s (256 k-points, light settings) to 25 s (588 k-points) on 4 vCPUs (AMD EPYC), summing to 96 s.", "r²SCAN relaxation (12 atoms, 256 k-points, 5 steps): 12 s on 16 vCPUs (Intel Xeon).", "r²SCAN single point with band energies (12 atoms, 324 k-points, bands at 156 k-points): 10 s on 16 vCPUs (AMD EPYC).", "r²SCAN single point with density of states (12 atoms, 128 k-points, 1,024-point k-mesh for the density of states): 23 s on 4 vCPUs (AMD EPYC).", "r²SCAN+SOC single point with density of states (12 atoms, 128 k-points, 1,024-point k-mesh for the density of states): 26 s on 16 vCPUs (AMD EPYC).", "Together these used 21 vCPU-minutes."]}}